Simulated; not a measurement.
{"conductor": "MoSi2 (C11b)", "space_group": "I4/mmm (139)", "shape": "a free-standing (101) film with both faces ending in Si that, as cut, lies 0.99 Å above the next layer, of Mo", "atoms_in_the_bare_cut's_repeat": "Mo4Si8", "nominal_thickness_nm_at_r²SCAN's_lattice": 1.19, "series": ["The (101) films of MoSi2 (C11b) with both faces ending in Si that, as cut, lies 0.99 Å above the next layer, of Mo", "Conductors' bare films of about 1.15 nm in thickness"], "about": "The ballistic conductance counts the channels that are open along the current, with the atoms at rest. It's the most that this perfect periodic structure could pass, with ideal contacts, and isn't a resistivity: a real line conducts far less once it's longer than a mean free path, and roughness can scatter its surface's states most.", "method": "Plane-wave PAW DFT in VASP, in r²SCAN, PBEsol, RPBE and PBEsol+SOC, at 450 eV, with the datasets Si and Mo_pv, about 15 Å of vacuum and no dipole correction. The structure is r²SCAN's, and in PBEsol and RPBE it's scaled evenly to that method's own bulk volume, without being relaxed again. PBEsol+SOC adds spin–orbit coupling to PBEsol's converged potential, without further self-consistency. The self-consistent run, which gives the work function, has a Gaussian smearing of 0.06 eV, and k-points that span 60 Å or more. In its fixed potential we took the bands and their slopes at 795 k-points in r²SCAN, on a mesh that is 2 times as fine near the Fermi level. Our own script then continued each level linearly across its cell of that mesh, found the chemical potential at 300 K, and averaged the number of open channels over the electrons' energies. The bulk's values are calculated likewise, along the same direction. The nominal thickness is that of a layer that holds the conductor's atoms at the bulk's mean volume for an atom. The excess energy is at 0 K, over as much of the bulk crystal as its atoms make. 1 fΩ m² is 10⁻¹⁵ Ω m², and one quantum is 77.5 µS.", "structure_found_by": "It's a flat cut through the crystal. It keeps r²SCAN's bulk lattice along its plane, in the shortest repeat. PBEsol relaxed all its atoms, both as cut and from a shaken start with no symmetry. The shaken one ended no lower, to within 5 meV, so r²SCAN then relaxed the other. Longer repeats and other packings weren't searched, so it needn't be the lowest form, and a real film might reconstruct or break up. r²SCAN's relaxation has 0.1 eV of smearing, and k-points that span 40 Å or more. With those it also tried a start with parallel moments and one with mixed signs. No moment of 0.1 μB stayed that lowers the cell by 3 meV, so the final runs start with no spin.", "tests": "Our sums gave free electrons' exact conductance within 1% in one, two and three dimensions, but they can miscount at a node or a small gap, usually upwards, unless the mesh there is very fine. Several metals' bulk conductances are within about 1% of those that a second code, our DFT code, gave by another method, and CoSi's and CuAl2's within 3%. A finer mesh moved most tested bulks' by at most about 1%. In seven films, of Cu, Ru, Mo, NiAl, MoP, CoSi and NbAs, a cutoff of 600 eV, 5 Å more vacuum, denser k-points or a finer mesh for the bands moved r²SCAN's conductance by at most 1.1%, its excess energy by 0.4% and its work function by 0.03 eV (0.7%). ", "lab_check": "The conductance hasn't been checked against measurements. The work functions missed our check, on 24 clean faces of ten elements, in films of 1.5 nm or more, against Derry, Kern and Worth's recommended values (as arXiv:1902.07811 quotes them). On average r²SCAN's were 0.28 eV (5.9%) off, PBEsol's 0.20 eV (4.2%) and RPBE's 0.41 eV (8.7%), mostly too low, where our mark was 5%. Their changes between faces were 38 to 43% off, against a mark of 35%, though about 89% had the right sign.", "results": {"r²SCAN": {"ballistic_conductance_along": {"[010]": {"in_quanta_of_2e2_over_h_per_nm_of_width": 7.47, "per_area_of_the_cross_section_per_fOhm_m2": 0.488, "the_bulk's_per_fOhm_m2": 0.108, "over_the_bulk's": 4.51, "quanta_with_the_chemical_potential_shifted_by_eV": {"-0.2": 8.31, "-0.1": 8.21, "+0.1": 6.44, "+0.2": 5.37}, "conductivity_over_the_bulk's_if_all_states_had_one_lifetime": 2.86}, "[1-1-1]": {"in_quanta_of_2e2_over_h_per_nm_of_width": 6.24, "per_area_of_the_cross_section_per_fOhm_m2": 0.408, "the_bulk's_per_fOhm_m2": 0.135, "over_the_bulk's": 3.01, "quanta_with_the_chemical_potential_shifted_by_eV": {"-0.2": 6.34, "-0.1": 6.64, "+0.1": 5.76, "+0.2": 5.0}, "conductivity_over_the_bulk's_if_all_states_had_one_lifetime": 1.69}}, "density_of_states_at_the_chemical_potential_per_eV_and_atom_of_the_conductor": 0.413, "the_bulk's_density_of_states": 0.0679, "work_function_eV": 5.07, "excess_energy_eV_per_atom": 0.33, "excess_energy_per_nominal_surface_J_m2": 2.35}, "PBEsol": {"lengths_scaled_by": 0.9975, "ballistic_conductance_along": {"[010]": {"in_quanta_of_2e2_over_h_per_nm_of_width": 7.58, "per_area_of_the_cross_section_per_fOhm_m2": 0.497, "the_bulk's_per_fOhm_m2": 0.118, "over_the_bulk's": 4.22, "quanta_with_the_chemical_potential_shifted_by_eV": {"-0.2": 8.42, "-0.1": 8.31, "+0.1": 6.72, "+0.2": 5.25}, "conductivity_over_the_bulk's_if_all_states_had_one_lifetime": 2.62}, "[1-1-1]": {"in_quanta_of_2e2_over_h_per_nm_of_width": 6.33, "per_area_of_the_cross_section_per_fOhm_m2": 0.415, "the_bulk's_per_fOhm_m2": 0.156, "over_the_bulk's": 2.67, "quanta_with_the_chemical_potential_shifted_by_eV": {"-0.2": 6.49, "-0.1": 6.76, "+0.1": 5.88, "+0.2": 4.71}, "conductivity_over_the_bulk's_if_all_states_had_one_lifetime": 1.44}}, "density_of_states_at_the_chemical_potential_per_eV_and_atom_of_the_conductor": 0.448, "the_bulk's_density_of_states": 0.0801, "work_function_eV": 5.04, "excess_energy_eV_per_atom": 0.354, "excess_energy_per_nominal_surface_J_m2": 2.53}, "RPBE": {"lengths_scaled_by": 1.0085, "ballistic_conductance_along": {"[010]": {"in_quanta_of_2e2_over_h_per_nm_of_width": 7.49, "per_area_of_the_cross_section_per_fOhm_m2": 0.486, "the_bulk's_per_fOhm_m2": 0.112, "over_the_bulk's": 4.35, "quanta_with_the_chemical_potential_shifted_by_eV": {"-0.2": 8.54, "-0.1": 8.21, "+0.1": 6.33, "+0.2": 5.11}, "conductivity_over_the_bulk's_if_all_states_had_one_lifetime": 2.69}, "[1-1-1]": {"in_quanta_of_2e2_over_h_per_nm_of_width": 6.3, "per_area_of_the_cross_section_per_fOhm_m2": 0.409, "the_bulk's_per_fOhm_m2": 0.145, "over_the_bulk's": 2.81, "quanta_with_the_chemical_potential_shifted_by_eV": {"-0.2": 6.62, "-0.1": 6.67, "+0.1": 5.71, "+0.2": 4.63}, "conductivity_over_the_bulk's_if_all_states_had_one_lifetime": 1.54}}, "density_of_states_at_the_chemical_potential_per_eV_and_atom_of_the_conductor": 0.473, "the_bulk's_density_of_states": 0.0802, "work_function_eV": 4.89, "excess_energy_eV_per_atom": 0.294, "excess_energy_per_nominal_surface_J_m2": 2.05}, "PBEsol+SOC": {"lengths_scaled_by": 0.9975, "ballistic_conductance_along": {"[010]": {"in_quanta_of_2e2_over_h_per_nm_of_width": 7.52, "per_area_of_the_cross_section_per_fOhm_m2": 0.493, "the_bulk's_per_fOhm_m2": 0.117, "over_the_bulk's": 4.21, "quanta_with_the_chemical_potential_shifted_by_eV": {"-0.2": 8.38, "-0.1": 8.29, "+0.1": 6.64, "+0.2": 5.24}, "conductivity_over_the_bulk's_if_all_states_had_one_lifetime": 2.62}, "[1-1-1]": {"in_quanta_of_2e2_over_h_per_nm_of_width": 6.24, "per_area_of_the_cross_section_per_fOhm_m2": 0.409, "the_bulk's_per_fOhm_m2": 0.155, "over_the_bulk's": 2.64, "quanta_with_the_chemical_potential_shifted_by_eV": {"-0.2": 6.46, "-0.1": 6.66, "+0.1": 5.82, "+0.2": 4.71}, "conductivity_over_the_bulk's_if_all_states_had_one_lifetime": 1.42}}, "density_of_states_at_the_chemical_potential_per_eV_and_atom_of_the_conductor": 0.446, "the_bulk's_density_of_states": 0.08}}, "agreement_on_the_conductance_per_area": {"[010]": {"range_across_methods_as_percent_of_their_mean": 2, "it_is": "above the bulk's in every method"}, "[1-1-1]": {"range_across_methods_as_percent_of_their_mean": 2, "it_is": "above the bulk's in every method"}}, "inside_the_film": {"about": "In r²SCAN. The shares of the conductance along [010] weigh each state by its projections on the atoms' spheres, which favour d orbitals.", "layers": 12, "spacings_of_the_top_layers_in_the_bulk_and_here_A": [[0.994, 0.888], [0.994, 0.905], [0.976, 0.981]], "percent_of_the_conductance_by_layer_from_the_top": [["Si", 4.7], ["Mo", 28.0], ["Si", 1.2], ["Si", 1.4], ["Mo", 13.9], ["Si", 0.9], ["Si", 0.9], ["Mo", 13.9], ["Si", 1.4], ["Si", 1.2], ["Mo", 28.0], ["Si", 4.7]]}, "structure_in_r²SCAN": {"repeat_A": [[3.2033, 0.0, 0.0], [1.6017, 4.2253, 0.0]], "currents'_directions": {"[010]": [1.0, 0.0, 0.0], "[1-1-1]": [0.354, 0.935, 0.0]}, "atoms_A": [["Si", 1.602, 5.346, 7.684], ["Mo", 3.203, 3.583, 8.572], ["Si", 3.203, 6.044, 9.476], ["Si", 1.602, 4.223, 10.458], ["Mo", 0.0, 2.419, 11.483], ["Si", 3.203, 4.845, 12.459], ["Si", 1.602, 3.024, 13.441], ["Mo", 1.602, 5.449, 14.417], ["Si", 3.203, 3.645, 15.442], ["Si", 3.203, 6.049, 16.424], ["Mo", 1.602, 4.285, 17.328], ["Si", 0.0, 2.522, 18.216]]}, "run_times": ["r²SCAN relaxation of a bulk crystal, in VASP, 2 runs (3 atoms): 66 to 120 s each on 16 vCPUs (AMD EPYC).", "r²SCAN bands of a bulk crystal, in VASP (3 atoms): 1,870 s on 32 vCPUs (AMD EPYC).", "PBEsol relaxation of a bulk crystal, in VASP, 2 runs (3 atoms): 22 to 82 s each on 16 vCPUs (AMD EPYC).", "PBEsol bands of a bulk crystal, in VASP (3 atoms): 636 s on 32 vCPUs (AMD EPYC).", "RPBE relaxation of a bulk crystal, in VASP, 2 runs (3 atoms): 21 to 88 s each on 16 vCPUs (AMD EPYC).", "RPBE bands of a bulk crystal, in VASP (3 atoms): 575 s on 32 vCPUs (AMD EPYC).", "PBEsol bands with spin–orbit coupling of a bulk crystal, in VASP (3 atoms): 6,465 s on 32 vCPUs (AMD EPYC).", "PBEsol relaxation of a film, in VASP, 2 runs (12 atoms): 391 to 519 s each on 16 vCPUs (AMD EPYC).", "r²SCAN relaxation of a film, in VASP (12 atoms): 971 s on 16 vCPUs (AMD EPYC).", "r²SCAN single point of a film, in VASP, 2 runs (12 atoms): 711 to 779 s each on 16 vCPUs (AMD EPYC, Intel Xeon).", "r²SCAN bands of a film, in VASP (12 atoms): 5,272 s on 16 vCPUs (AMD EPYC).", "r²SCAN single point of a bulk crystal, in VASP (3 atoms): 421 s on 16 vCPUs (AMD EPYC).", "PBEsol bands of a film, in VASP (12 atoms): 1,957 s on 16 vCPUs (AMD EPYC).", "PBEsol single point of a bulk crystal, in VASP (3 atoms): 301 s on 16 vCPUs (AMD EPYC).", "RPBE bands of a film, in VASP (12 atoms): 3,140 s on 16 vCPUs (AMD EPYC).", "RPBE single point of a bulk crystal, in VASP (3 atoms): 312 s on 16 vCPUs (AMD EPYC).", "PBEsol bands with spin–orbit coupling of a film, in VASP (12 atoms): 18,127 s on 16 vCPUs (AMD EPYC)."]}